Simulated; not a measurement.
{"step": "cyclo[CCCHCHCHCH]* → cyclo[CCCCHCHCH]* + H*", "face": "Mo(321)", "about": "Part of a network of reactions for the thermal atomic layer deposition of Mo on itself. The slab was cut from the crystal at rev-vdW-DF2's lattice (a = 3.149 Å), and is 8.2 Å thick, with its lowest 45% of atoms held. It has narrow (110) terraces, between close-packed steps. In rev-vdW-DF2's tests of this slab with Cl, CO and an adatom, a finer k-mesh than the energies' moved an energy of adsorption by up to 0.02 eV (0.9%), a wider cell (where the site was the same) by 0.010 eV (0.5%), and more held layers by 0.007 eV (0.4%), where the percentages are of those energies' mean size.", "method": "Plane-wave PAW DFT in our DFT code. rev-vdW-DF2 made the structures and vibrations, from starts that learned potentials proposed, and r²SCAN+rVV10, optB88-vdW and RPBE are single points on those structures. optB88-vdW is close kin to rev-vdW-DF2, so their agreement shows little, and RPBE has no dispersion, so it binds large fragments too weakly. A star marks what is adsorbed. Each fragment is alone in its cell on a clean face, where a film that grows is crowded and rough. Energies are electronic, with no zero-point energy unless they say so. The slab is Mo66, with its lowest 30 atoms held, in a cell of 1.11 nm² by 25 Å, with a dipole correction. Its k-mesh is 2×2 shifted for structures and 3×3 for energies, which are extrapolated from a Gaussian smearing of 0.2 eV. Each energy had a search for lower electronic states. rev-vdW-DF2's also tested for a magnet, and the other methods have spin only where it found one. Wavenumbers are with the slab held still, so by the reduced mass the stretch of a bond to one of its atoms is too low, by up to about half where that atom is much the lighter. Reactants and products are each at their lowest found, and apart, from runs that aren't among those timed here. Atoms count as bonded within 1.22 times the sum of their covalent radii plus 0.1 Å, and hollows of different stacking aren't told apart.", "search": "The learned potential PET-MAD began 18 scans and 40 guesses with the bonds half made, and refined the lowest, which it also tried at 24 other places. Another learned potential climbed from 32 copies of the lowest tops. DFT tried 3 of the lowest paths, and a lower one may exist. Moves between sites and conformers are taken to be faster than the step. One calculator jumped between all these structures, which is the likely cause of any warning on its trajectory's energy.", "known_errors": ["Against 15 barriers of small molecules on Ru, Rh, Ir and NiAl, derived from measurements (three are those of functionals that match molecular beams, one of them RPBE), the mean absolute error was 0.41 eV (46% of the mean size) in rev-vdW-DF2, 0.50 (55%) in r²SCAN+rVV10, 0.35 (39%) in optB88-vdW and 0.16 (18%) in RPBE. On average rev-vdW-DF2 put the 7 from the gas 0.56 eV (77%) too low, the 5 splittings on the surface 0.29 eV (31%) too low and the 3 recombinations 0.28 eV (22%) too high. In rev-vdW-DF2, 29 differences between them of over 0.2 eV (0.87 on average) were 58% off, and 86% had the right sign. So rev-vdW-DF2 missed our pass mark (0.2 eV and 25%, with differences under 50% off and 85% right in sign). RPBE met it. Trends between faces are barely tested. No measured case had a halogen, a precursor or a large ligand, or was on Mo or a silicide.", "A random 162 steps were searched again on PET-MAD alone, about three times as hard and from another seed. In rev-vdW-DF2 its top was over 0.1 eV lower (about 14% of a typical barrier) in 24, and that much higher in 11. Only 10 of the lower ones were converged saddles that lead to the products, and those were at most 0.5 eV lower.", "As a test of the program alone, VASP made r²SCAN+rVV10 single points on the same structures for 1099 steps of smaller fragments without spin. Its barriers differed from our DFT code's by a mean 0.004 eV (0.6% of their mean size), and by at most 0.03."], "outcome": "The top is a saddle that was converged on DFT's forces, with a negative curvature along its mode. DFT relaxations from its two sides gave the structures before and after it. Those could stop at 0.05 eV/Å, so either may be a shelf and no true minimum.", "top_above_the_reactants_eV": {"rev-vdW-DF2": 0.86, "r²SCAN+rVV10": 0.88, "optB88-vdW": 0.99, "RPBE": 0.98, "range": "0.13 eV, 14% of their mean size (0.13 eV without RPBE)"}, "reaction_energy_eV": {"rev-vdW-DF2": -0.09, "r²SCAN+rVV10": -0.18, "optB88-vdW": -0.01, "RPBE": -0.04, "range": "0.17 eV, of values near zero (0.17 eV without RPBE)", "signs": "too near zero to tell"}, "rates": {"about": "By transition-state theory, at kT/h over the highest in free energy of the top and the two sides, with no tunnelling, diffusion or count of equivalent paths. Where two fragments meet, a constant is per site, and is to be multiplied by both coverages. The adsorbate's atoms vibrate harmonically on a rigid slab, with imaginary modes and those under 50 cm⁻¹ raised to that, which understates the entropy of what is loosely bound.", "°C": [200, 300, 400], "forward": {"rev-vdW-DF2_zero_point_change_to_the_top_eV": -0.19, "rev-vdW-DF2_prefactor_over_the_top_at_300_°C_per_s": "4.5e+12", "log10_rate_constant_per_s": {"rev-vdW-DF2": [5.4, 6.7, 7.7], "r²SCAN+rVV10": [5.3, 6.6, 7.6], "optB88-vdW": [4.0, 5.6, 6.7], "RPBE": [4.2, 5.7, 6.8], "range": [1.4, 1.1, 1.0], "range_without_RPBE": [1.4, 1.1, 1.0]}}, "backward": {"rev-vdW-DF2_zero_point_change_to_the_top_eV": -0.05, "rev-vdW-DF2_prefactor_over_the_top_at_300_°C_per_s": "7.2e+12", "log10_rate_constant_per_s": {"rev-vdW-DF2": [3.2, 4.9, 6.1], "r²SCAN+rVV10": [2.1, 4.0, 5.3], "optB88-vdW": [2.6, 4.4, 5.7], "RPBE": [2.5, 4.4, 5.7], "range": [1.1, 0.9, 0.8], "range_without_RPBE": [1.1, 0.9, 0.8]}}}, "in_rev-vdW-DF2": {"apart": {"cyclo[CCCHCHCHCH]*": "C to 3 Mo; C to 4 Mo; C to 1 Mo (×4)", "cyclo[CCCCHCHCH]*": "C to 3 Mo (×2); C to 1 Mo (×2); C to 2 Mo; C to 4 Mo", "H*": "H to 2 Mo"}, "along_the_path": {"before": {"eV_against_the_top_on_the_structures_mesh": -0.86, "parting_C9–H10_Å": 1.09, "bonded": "C to 3 Mo; C to 4 Mo; C to 1 Mo (×4)"}, "top": {"eV_against_the_top_on_the_structures_mesh": 0.0, "parting_C9–H10_Å": 1.53, "bonded": "C to 3 Mo; C to 4 Mo; C to 1 Mo (×2); C to 2 Mo (×2); H to 1 Mo"}, "after": {"eV_against_the_top_on_the_structures_mesh": -0.73, "parting_C9–H10_Å": 3.2, "bonded": "C to 3 Mo; C to 4 Mo; C to 1 Mo (×2); C to 2 Mo (×2); H to 3 Mo"}}, "at_the_top": {"bonds_to_the_slab_Å": {"C1–Mo(s)": [2.13, 2.16, 2.2], "C2–Mo(s)": [2.27, 2.29, 2.42, 2.59], "C3–Mo(s)": [2.19], "C5–Mo(s)": [2.55, 2.56], "C7–Mo(s)": [2.24], "C9–Mo(s)": [2.23, 2.57], "H10–Mo(s)": [1.9]}, "own_bonds_Å": {"C1–C2": 1.46, "C2–C3": 1.46, "C3–C5": 1.45, "C5–C7": 1.47, "C1–C9": 1.4, "C7–C9": 1.44}, "bader_charge_e": -1.97, "bader_charges_e": {"C1": -0.63, "C2": -0.49, "C3": -0.17, "C5": -0.19, "C7": -0.17, "C9": -0.31}, "work_function_eV": {"clean": 4.45, "with_it": 4.09}, "d_band_centre_of_the_bonded_atoms_when_clean_eV": -0.2, "largest_move_of_a_slab_atom_Å": 0.19, "wavenumbers_cm-1": "1132i 186 191 205 267 284 312 415 469 553 555 583 610 661 669 821 872 889 909 1004 1087 1122 1217 1276 1305 1333 1401 3038 3045 3069", "structure_Å": "C1 0.00 0.00 0.33; C2 0.41 -1.40 0.46; C3 -0.14 -2.05 1.65; H4 0.46 -2.69 2.29; C5 -1.45 -1.60 2.07; H6 -1.89 -2.08 2.95; C7 -1.98 -0.25 1.75; H8 -2.67 0.22 2.45; C9 -1.17 0.54 0.86; H10 -1.87 1.80 0.36; Mo(s) -1.14 -0.60 -1.45; Mo(s) 1.87 -0.05 -0.68; Mo(s) -0.22 1.95 -0.58; Mo(s) 0.98 -2.48 -1.45; Mo(s) -1.19 -3.18 0.08; Mo(s) -3.09 -1.31 0.13"}}, "run_times": ["a search for a fragment's poses with the learned potential PET-MAD (76 atoms): 481 s on 16 vCPUs (AMD EPYC).", "a search for a step's saddles with the learned potential PET-MAD (76 atoms): 683 s on 16 vCPUs (AMD EPYC).", "rev-vdW-DF2 search for a saddle and its ends in our DFT code, with the learned potential PET-MAD choosing the steps (76 atoms): 1,031 s on 16 vCPUs (AMD EPYC).", "rev-vdW-DF2 relaxation of a slab in our DFT code (66 atoms): 29 s on 16 vCPUs (AMD EPYC).", "rev-vdW-DF2 single point on a slab in our DFT code, with a search for lower electronic states, 3 runs (66 to 76 atoms): 16 to 300 s each on 16 vCPUs (AMD EPYC).", "r²SCAN+rVV10 single point on a slab in our DFT code, with a search for lower electronic states, 2 runs (66 to 76 atoms): 117 to 234 s each on 16 vCPUs (AMD EPYC, Intel Xeon).", "optB88-vdW single point on a slab in our DFT code, with a search for lower electronic states, 2 runs (66 to 76 atoms): 36 to 120 s each on 16 vCPUs (AMD EPYC, Intel Xeon).", "RPBE single point on a slab in our DFT code, with a search for lower electronic states, 2 runs (66 to 76 atoms): 34 to 48 s each on 16 vCPUs (AMD EPYC).", "searches for saddles and their ends with a learned potential, and not DFT (76 atoms): 19 s on one shared H100.", "rev-vdW-DF2 force constants of an adsorbate by finite differences in our DFT code, 2 runs (76 atoms): 456 to 922 s each on 16 vCPUs (AMD EPYC, Intel Xeon)."]}